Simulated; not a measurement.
{"formula": "K3PrY2Te6", "space_group": "C2/m", "property": "band gap", "method": {"name": "HSE06, without phonons or spin–orbit coupling, but for the values that name the coupling", "program": "our DFT code", "known_error": "In our tests on six semiconductors with 4f electrons in the core, HSE06's gap was narrower than the measured one, mostly an edge of absorption, by 0.35 eV on average and by up to 0.6."}, "notes": ["HSE06's band edges were sought on its k-mesh, at points where the ground state's bands lie at or near their edges, and where its own levels pointed to a narrower gap. So a place that symmetry doesn't fix is usually taken from those bands, and is only rough.", "Real 4f levels can lie within the gap, and absorb light below it.", "Coordinates of k are in the reciprocal axes of the conventional cell.", "The remaining notes are on the crystal's structure and ground state.", "Pr is calculated as trivalent, with its 4f electrons held in the core, so their moment and levels are left out. Its PAW file is pslibrary's, regenerated with an added f projector that was set by agreement with VASP.", "The ground state's values with spin–orbit coupling are our DFT code's without it, plus the changes that VASP finds in r²SCAN, since our DFT code can't add it with our PAW files that hold 4f electrons in the core."], "caution": "The crystal's structure or ground state is in some doubt; see the notes after the results.", "structure": {"cell": {"a": 7.821, "b": 13.547, "c": 8.517, "beta": 107.85}, "sites": [["K", "2a", 0, 0, 0], ["K", "4g", 0, 0.3363, 0], ["Pr", "2d", 0, 0.5, 0.5], ["Y", "4h", 0, 0.1671, 0.5], ["Te", "4i", 0.229, 0, 0.7138], ["Te", "8j", 0.2428, 0.3289, 0.7149]], "relaxed_in": "r²SCAN+rVV10", "starting_structure": "a calculated one from the Alexandria database"}, "values": {"band_gap_eV": 1.93, "gap_type": "indirect", "valence_top_at": "Γ", "conduction_bottom_at": "zone-boundary point k = (0, 1, 0)", "least_direct_gap_eV": 2.55, "least_direct_gap_at": "near k = (0, 0.84, 0)", "band_gap_with_spin_orbit_eV": 1.65, "least_direct_gap_with_spin_orbit_eV": 2.43}, "ground_state": {"method": "r²SCAN+rVV10", "program": "our DFT code", "energy_above_hull_meV_per_atom": 3, "band_gap_eV": 1.56, "band_gap_with_spin_orbit_eV": 1.28, "magnetic_order_without_4f_moments": "none"}, "notes_on_the_results": {"notes": ["The gap with spin–orbit coupling is HSE06's, less the 0.28 eV that the coupling takes from the gap in VASP's r²SCAN on this structure. That is only an estimate, and may be too wide, since VASP's band edges weren't searched for. The least direct gap with it is estimated in the same way. The coupling can't be added in our DFT code, since our PAW files with 4f electrons in the core are only scalar-relativistic.", "The remaining notes are on the crystal's structure and ground state.", "The ground state's band edges weren't searched for again with spin–orbit coupling, so its gap with that may be too wide."]}, "run_times": {"this_property": ["Our DFT code, HSE06 single point with band energies (12 atoms, 3×3×3 k-mesh, bands at 8 k-points): 4.0 min on 16 vCPUs (Intel Xeon)."]}}